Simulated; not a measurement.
{"formula": "ScCuGa2", "space_group": "Cmcm", "property": "Bader charges", "method": {"name": "r²SCAN, with Bader's analysis of the density", "program": "our DFT code", "known_error": "In our tests on over 100 crystals, our DFT code's and VASP's mean charges of an element differed by 0.01 e in the median, and by about 0.3 e at most, in perchlorates, where our DFT code's match a calculation with all the electrons."}, "notes": ["Sites are numbered by element in the order of the structure's list, and are given only where an element's atoms differ by 0.05 e or more.", "A Bader charge is not an oxidation state: in a salt it's usually smaller, and in an alloy it also counts how the atoms share the space.", "Our own script averages the atoms' charges, and gives any maximum of the density on a bond between two like atoms of a non-metal or metalloid to those atoms.", "Electrons between the atoms, as in an electride, count as an atom's unless the density has a maximum there."], "structure": {"cell": {"a": 3.509, "b": 18.348, "c": 4.076}, "sites": [["Sc", "4c", 0, 0.104, 0.25], ["Cu", "4c", 0, 0.336, 0.25], ["Ga", "4c", 0, 0.4638, 0.25], ["Ga", "4c", 0, 0.7407, 0.25]], "relaxed_in": "r²SCAN", "starting_structure": "a calculated one from the Alexandria database"}, "values": {"mean_charges_e": {"Sc": 1.56, "Cu": -0.74, "Ga": -0.41}, "charges_of_unlike_sites_e": {"Ga1": -0.72, "Ga2": -0.1}, "mean_basin_volumes_Å3": {"Sc": 12.0, "Cu": 16.6, "Ga": 18.5}}, "ground_state": {"method": "r²SCAN", "program": "our DFT code", "energy_above_hull_meV_per_atom": 44, "magnetic_order": "none"}, "notes_on_the_results": {"notes": ["The remaining notes are on the crystal's structure and ground state.", "The crystal lies 44 meV per atom above another structure of this formula, one from Alexandria in space group Cmcm too but with its atoms arranged differently."]}, "run_times": {"this_property": ["Our DFT code, r²SCAN single point with Bader charges (8 atoms, 720 k-points): 58 s on 4 vCPUs (Intel Xeon)."]}}